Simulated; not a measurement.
{"formula": "OsS2", "space_group": "Pa-3", "property": "a U for most anions' p and metals' d shells, and the gap", "method": {"name": "ACBN0, starting from the crystal as relaxed in r²SCAN", "program": "Octopus 16.4; Quantum ESPRESSO 7.5", "run_in": "PBEsol+U by ACBN0", "as_run": ["Octopus calculated a U, less its J, for each shell below, from its own orbitals and occupations by ACBN0, self-consistently in PBEsol, without spin or spin–orbit coupling and with no atom moved."], "by_quantity": ["band gap: PBEsol with ACBN0's U's"], "in_general": "ACBN0 gives most anions' p shells and most metals' filled or filling d shells a U, from their Hartree–Fock energy, self-consistently in PBEsol without spin–orbit coupling. Its orbitals aren't orthogonalised, which can change gaps by 1 eV. A magnet starts from its ground state's order, and its orbitals' states aren't searched. On 67 crystals, four magnetic, our tests missed measured gaps by 0.5 eV on average, and by up to 2.4. Octopus calculates the U's and the bands, and Quantum ESPRESSO checks the gap with the same U's. Our own scripts read the gaps from them."}, "notes": ["Octopus calculated a U, less its J, for each shell below, from its own orbitals and occupations by ACBN0, self-consistently in PBEsol, without spin or spin–orbit coupling and with no atom moved.", "Hubbard U: Os 5d 2.90 and S 3p 3.81 eV. No other shell gets one. A state counts towards a U by its share on that shell, so the U is smaller, often by half, where the shell's band mixes with another.", "The band edges were sought on the k-mesh, and at the ground state's own edges and nearest valleys."], "structure": {"cell": {"a": 5.638}, "sites": [["Os", "4a", 0, 0, 0], ["S", "8c", 0.385, 0.385, 0.385]], "relaxed_in": "r²SCAN", "starting_structure": "a measured one from the Crystallography Open Database"}, "values": {"band_gap_by_ACBN0_in_eV": 0.29, "mean_U_of_the_most_electronegative_anion's_p_shell_by_ACBN0_in_eV": 3.8}, "notes_on_the_results": {"notes": ["Band gap: those U's give 0.29 eV (Quantum ESPRESSO, which checks it, gives 0.29 eV). It is indirect, and the least direct one is 0.70 eV."]}, "run_times": {"this_calculation": ["Octopus, PBEsol ACBN0 self-consistent DFT+U ground state with a second run without U (12 atoms, 4×4×4 k-mesh, 34×34×34 real-space grid): 23 min on 16 vCPUs (AMD EPYC)."]}}